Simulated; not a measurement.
{"formula": "La2SnO2Se3", "space_group": "Pnma", "property": "refractive index and optical absorption", "method": {"name": "r²SCAN by independent particles, moved to HSE06's gap, without excitons, local fields, phonons or spin–orbit coupling", "program": "dft", "known_error": "In our tests on 54 crystals with direct gaps over 1.2 eV, it missed the refractive index measured below the gap by 3% on average, while Abbe numbers were about a quarter too high, and absorption near the edge was often only half the measured."}, "notes": ["r²SCAN misplaces the f levels of La, so the transitions from or to them are unreliable.", "The onsets share the error of HSE06's gap. In our tests on 150 semiconductors to which it gave 1 to 4 eV, HSE06 missed the measured gap by 0.3 eV on average, and was up to about 1 eV too narrow in ionic ones.", "The remaining notes are on the crystal's structure and ground state.", "The gap in r²SCAN is typically 20 to 30% too narrow, by our tests.", "With spin–orbit coupling a gap in r²SCAN is usually too narrow, so it needn't be nearer the real one than the gap without."], "caution": "Some of these results are doubtful; see the notes after them.", "structure": {"cell": {"a": 6.013, "b": 19.98, "c": 5.984}, "sites": [["La", "8d", 0.2474, 0.0591, 0.0029], ["Sn", "4c", 0.3512, 0.25, 0.4269], ["O", "8d", 0.0009, 0.0006, 0.7486], ["Se", "4c", 0.2701, 0.25, 0.0023], ["Se", "8d", 0.2434, 0.1315, 0.5099]], "relaxed_in": "r²SCAN", "starting_structure": "a guess, made by putting other elements into another crystal's structure, and relaxing or resizing it with learned potentials"}, "values": {"refractive_index_at_long_wavelengths": 2.57, "electronic_permittivity": 6.59, "refractive_index_at_589_nm": 2.85, "refractive_index_at_589_nm_by_polarisation": {"along a": 2.78, "along b": 3.04, "along c": 2.72}, "birefringence_at_long_wavelengths": 0.197, "birefringence_at_589_nm": 0.319, "abbe_number": null, "onset_of_direct_absorption_at_1_per_μm_eV": 2.12, "onset_above_band_gap_eV": 0.08, "onset_of_direct_absorption_at_10_per_μm_eV": 3.25, "direct_absorption_at_589_nm_per_μm": 0.88, "efficiency_of_an_ideal_solar_cell_0.5_μm_thick_by_direct_absorption_percent": 19.4}, "ground_state": {"method": "r²SCAN", "program": "dft", "energy_above_hull_meV_per_atom": 0, "magnetic_order": "none"}, "notes_on_the_results": {"notes": ["Every transition is moved up by 0.57 eV, which makes the least direct gap 2.04 eV, as in HSE06. That is also its band gap.", "The transition across r²SCAN's least direct gap, at Γ, is allowed: its Kane energy 2|p|²/m is 1.21 eV, as a mean over polarisations (2.0 along a, 0.00 along b and 1.7 along c). That is summed over the 2 transitions within about 0.03 eV of the lowest.", "Some polarisation reaches 1 per μm at 2.08 eV, and at 2.18 eV all of them do, a spread of 0.10 eV. By axis, it is first reached at 2.08 eV along a, 2.18 eV along b and 2.08 eV along c.", "Up to 9 eV, the mean ε₂, smoothed by 0.1 eV, has peaks of 1.2 at 2.6 eV and 11 at 5.4 eV.", "Light of 589 nm lies above the direct gap, so the index there is the real part of a complex one, which we haven't tested and which can change fast with the wavelength. The mean index rises by 0.1399 from 656 to 486 nm, for an Abbe number of 13.2, which doesn't count, since the crystal absorbs at or near those wavelengths.", "Sunlight (AM1.5G) offers 13.7 mA/cm² above the band gap of 2.04 eV, of which a film 500 nm thick on a mirror, with no reflection at its front, absorbs 12.1. With only the radiative loss of a perfect absorber with that gap, a film's efficiency would be 19.4%.", "Spin–orbit coupling, which is left out, narrows the least direct gap by 0.15 eV, and may move the onsets by as much. The absorption at 589 nm could then be much stronger.", "The remaining notes are on the crystal's structure and ground state.", "The ground state's band edges weren't searched for again with spin–orbit coupling, so its gap with that may be too wide."]}, "run_times": {"this_property": ["HSE06 single point with band energies (32 atoms, 18 k-points, bands at 7 k-points): 72 s on 32 vCPUs (Intel Xeon).", "r²SCAN single point with independent-particle optics (32 atoms, 32 k-points, 16-point k-mesh for the optics, 422 bands, k·p interpolation between the k-points): 7.3 min on 4 vCPUs (Intel Xeon).", "r²SCAN single point with independent-particle optics (32 atoms, 32 k-points, 1 k-point for the optics, 142 empty bands): 24 s on 16 vCPUs (AMD EPYC).", "Together these used 74 vCPU-minutes."]}}